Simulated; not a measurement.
{"series": "Ions by the loss of Me from GeMe2(OH)ₙ, in the gas", "what_changes": "the number of OH ligands, n", "about": "These values are gathered from the members' own records, and the series may have further members that aren't given here. A pair of members is compared in the methods that have both. The methods disagree on it if two put it in opposite orders, each by more than any stated margin, and it's otherwise too close to tell if one is within that margin. Signs are counted likewise. A percentage is null where the mean size is within the margin. Agreement between methods doesn't show that they're right.", "quantities": [{"quantity": "the threshold at 0 K of dissociative attachment, with the electron on what is lost, in eV", "methods_and_checks": ["A threshold is the least energy that an electron has to bring for the parts at rest, with no barrier or resonance calculated, and a negative one means that the step gives out energy. Single points in PySCF, in a triple-zeta basis with diffuse functions (quadruple zeta for CCSD(T)), on ωB97X-D3(BJ) structures, with a shared spin–orbit shift and, unless the value is vertical, zero-point energy. A member may never have been made. Each ion has the lowest form that any start reached. Other isomers weren't searched for, and may lie lower. Thresholds of attachment aren't checked against measurements."], "members": [{"member": "e⁻ + GeMe2 → GeMe + CH3⁻", "note": "GeMe2 keeps 1 imaginary mode, of up to 65i cm⁻¹, which pushing the atoms that way didn't remove.", "ωB97M-V": 2.68, "PBE0-D3(BJ)": 2.74, "r²SCAN-D4": 2.66, "B2GP-PLYP-D3(BJ)": 2.73, "CCSD(T)": 2.68}, {"member": "e⁻ + GeMe2(OH)2 → GeMe(OH)2 + CH3⁻", "ωB97M-V": 3.36, "PBE0-D3(BJ)": 3.39, "r²SCAN-D4": 3.25, "B2GP-PLYP-D3(BJ)": 3.44, "CCSD(T)": 3.44}], "agreement": {"margin": 0.05, "all methods": {"on_each_member's_sign": {"agree": 2, "disagree": 0}, "on_each_pair's_order": {"agree": 1, "disagree": 0}}, "PBE0-D3(BJ) against ωB97M-V": {"on_each_member's_sign": {"agree": 2, "disagree": 0}, "on_each_pair's_order": {"agree": 1, "disagree": 0}, "mean_difference": 0.045, "mean_absolute_difference_as_percent_of_the_mean_size": 1.5, "mean_absolute_difference_in_changes_between_members_as_percent_of_their_mean_size": 4.4}, "r²SCAN-D4 against ωB97M-V": {"on_each_member's_sign": {"agree": 2, "disagree": 0}, "on_each_pair's_order": {"agree": 1, "disagree": 0}, "mean_difference": -0.065, "mean_absolute_difference_as_percent_of_the_mean_size": 2.2, "mean_absolute_difference_in_changes_between_members_as_percent_of_their_mean_size": 13.2}, "B2GP-PLYP-D3(BJ) against ωB97M-V": {"on_each_member's_sign": {"agree": 2, "disagree": 0}, "on_each_pair's_order": {"agree": 1, "disagree": 0}, "mean_difference": 0.065, "mean_absolute_difference_as_percent_of_the_mean_size": 2.2, "mean_absolute_difference_in_changes_between_members_as_percent_of_their_mean_size": 4.4}, "CCSD(T) against ωB97M-V": {"on_each_member's_sign": {"agree": 2, "disagree": 0}, "on_each_pair's_order": {"agree": 1, "disagree": 0}, "mean_difference": 0.04, "mean_absolute_difference_as_percent_of_the_mean_size": 1.3, "mean_absolute_difference_in_changes_between_members_as_percent_of_their_mean_size": 11.8}}}, {"quantity": "the threshold at 0 K of dissociative ionisation, in eV", "methods_and_checks": ["A threshold is the least energy that an electron has to bring for the parts at rest, with no barrier or resonance calculated, and a negative one means that the step gives out energy. Single points in PySCF, in a triple-zeta basis with diffuse functions (quadruple zeta for CCSD(T)), on ωB97X-D3(BJ) structures, with a shared spin–orbit shift and, unless the value is vertical, zero-point energy. A member may never have been made. Each ion has the lowest form that any start reached. Other isomers weren't searched for, and may lie lower. The check that follows covers only the members that are marked as within it. On 16 measured thresholds of dissociative ionisation (of halomethanes, three hydrides and three carbonyls), ωB97M-V is off by a mean of 0.25 eV (2.1%), which passes the limit of 3% that was set beforehand, as do its trends."], "members": [{"member": "e⁻ + GeMe2 → GeMe⁺ + CH3 + 2 e⁻", "note": "GeMe2 keeps 1 imaginary mode, of up to 65i cm⁻¹, which pushing the atoms that way didn't remove.", "ωB97M-V": 9.63, "PBE0-D3(BJ)": 9.68, "r²SCAN-D4": 9.65, "B2GP-PLYP-D3(BJ)": 9.64, "CCSD(T)": 9.74}, {"member": "e⁻ + GeMe2(OH)2 → GeMe(OH)2⁺ + CH3 + 2 e⁻", "ωB97M-V": 10.33, "PBE0-D3(BJ)": 10.26, "r²SCAN-D4": 10.15, "B2GP-PLYP-D3(BJ)": 10.28, "CCSD(T)": 10.4}], "agreement": {"margin": 0.05, "all methods": {"on_each_member's_sign": {"agree": 2, "disagree": 0}, "on_each_pair's_order": {"agree": 1, "disagree": 0}}, "PBE0-D3(BJ) against ωB97M-V": {"on_each_member's_sign": {"agree": 2, "disagree": 0}, "on_each_pair's_order": {"agree": 1, "disagree": 0}, "mean_difference": -0.01, "mean_absolute_difference_as_percent_of_the_mean_size": 0.6, "mean_absolute_difference_in_changes_between_members_as_percent_of_their_mean_size": 17.1}, "r²SCAN-D4 against ωB97M-V": {"on_each_member's_sign": {"agree": 2, "disagree": 0}, "on_each_pair's_order": {"agree": 1, "disagree": 0}, "mean_difference": -0.08, "mean_absolute_difference_as_percent_of_the_mean_size": 1.0, "mean_absolute_difference_in_changes_between_members_as_percent_of_their_mean_size": 28.6}, "B2GP-PLYP-D3(BJ) against ωB97M-V": {"on_each_member's_sign": {"agree": 2, "disagree": 0}, "on_each_pair's_order": {"agree": 1, "disagree": 0}, "mean_difference": -0.02, "mean_absolute_difference_as_percent_of_the_mean_size": 0.3, "mean_absolute_difference_in_changes_between_members_as_percent_of_their_mean_size": 8.6}, "CCSD(T) against ωB97M-V": {"on_each_member's_sign": {"agree": 2, "disagree": 0}, "on_each_pair's_order": {"agree": 1, "disagree": 0}, "mean_difference": 0.09, "mean_absolute_difference_as_percent_of_the_mean_size": 0.9, "mean_absolute_difference_in_changes_between_members_as_percent_of_their_mean_size": 5.7}}}, {"quantity": "the threshold at 0 K of dissociative attachment, with the electron on what remains, in eV", "methods_and_checks": ["A threshold is the least energy that an electron has to bring for the parts at rest, with no barrier or resonance calculated, and a negative one means that the step gives out energy. Single points in PySCF, in a triple-zeta basis with diffuse functions (quadruple zeta for CCSD(T)), on ωB97X-D3(BJ) structures, with a shared spin–orbit shift and, unless the value is vertical, zero-point energy. A member may never have been made. Each ion has the lowest form that any start reached. Other isomers weren't searched for, and may lie lower. Thresholds of attachment aren't checked against measurements."], "members": [{"member": "e⁻ + GeMe2 → GeMe⁻ + CH3", "note": "GeMe2 keeps 1 imaginary mode, of up to 65i cm⁻¹, which pushing the atoms that way didn't remove.", "ωB97M-V": 2.02, "PBE0-D3(BJ)": 1.82, "r²SCAN-D4": 1.56, "B2GP-PLYP-D3(BJ)": 1.94, "CCSD(T)": 1.91}, {"member": "e⁻ + GeMe2(OH)2 → GeMe(OH)2⁻ + CH3", "ωB97M-V": 1.53, "PBE0-D3(BJ)": 1.59, "r²SCAN-D4": 1.4, "B2GP-PLYP-D3(BJ)": 1.58, "CCSD(T)": 1.6}], "agreement": {"margin": 0.05, "all methods": {"on_each_member's_sign": {"agree": 2, "disagree": 0}, "on_each_pair's_order": {"agree": 1, "disagree": 0}}, "PBE0-D3(BJ) against ωB97M-V": {"on_each_member's_sign": {"agree": 2, "disagree": 0}, "on_each_pair's_order": {"agree": 1, "disagree": 0}, "mean_difference": -0.07, "mean_absolute_difference_as_percent_of_the_mean_size": 7.3, "mean_absolute_difference_in_changes_between_members_as_percent_of_their_mean_size": 53.1}, "r²SCAN-D4 against ωB97M-V": {"on_each_member's_sign": {"agree": 2, "disagree": 0}, "on_each_pair's_order": {"agree": 1, "disagree": 0}, "mean_difference": -0.295, "mean_absolute_difference_as_percent_of_the_mean_size": 16.6, "mean_absolute_difference_in_changes_between_members_as_percent_of_their_mean_size": 67.3}, "B2GP-PLYP-D3(BJ) against ωB97M-V": {"on_each_member's_sign": {"agree": 2, "disagree": 0}, "on_each_pair's_order": {"agree": 1, "disagree": 0}, "mean_difference": -0.015, "mean_absolute_difference_as_percent_of_the_mean_size": 3.7, "mean_absolute_difference_in_changes_between_members_as_percent_of_their_mean_size": 26.5}, "CCSD(T) against ωB97M-V": {"on_each_member's_sign": {"agree": 2, "disagree": 0}, "on_each_pair's_order": {"agree": 1, "disagree": 0}, "mean_difference": -0.02, "mean_absolute_difference_as_percent_of_the_mean_size": 5.1, "mean_absolute_difference_in_changes_between_members_as_percent_of_their_mean_size": 36.7}}}]}